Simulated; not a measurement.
{"material": "amorphous Hf₀.₅Sc₀.₅O₁.₅N₀.₁₇ on GaN", "family": "amorphous insulators on GaN and silicon carbide", "design": {"channel": "GaN", "host": "Sc", "guest": "Hf", "share": 0.5, "nitrogen": 0.1}, "what": "one cell of amorphous Hf₀.₅Sc₀.₅O₁.₅N₀.₁₇", "formula": "Hf19Sc19N7O56", "method": "Quenched from the melt with the learned potential PET-MAD, which also gave the vibrations, and relaxed with its cell in r²SCAN (our DFT code). The gap with vibrations is from one snapshot, so its difference from the gap at rest is noisy. A gap is at Γ. It passes over one filled level for every 20 anions, and up to as many empty ones that are spread over fewer than ten atoms. The optical permittivity is from r²SCAN in VASP.", "check_against_measurements": {"summary": "Barriers for holes were compared with 18 photoemission values from three groups, mostly of simple oxides on GaN. A change of insulator within one group's values was 0.63 eV off, against 1.03 eV for predicting no change, but among the metal oxides alone it was hardly better than predicting no change. Barriers for electrons failed the same check (1.6 eV off, no better than no change), and oxynitrides, the interface's own dipole and the other properties are unchecked.", "properties": {"barrier for holes": {"bar": "missed, with an error in a change of 0.63 eV, where 0.5 was allowed and predicting no change gives 1.03", "least_change_taken_as_resolved": "0.65 eV"}}, "failed": {"barrier for electrons": "an error in a change of 1.63 eV, against a bar of 0.50 and 1.60 for predicting no change"}}, "known_limit": "Against 12 measured cases on GaN and SiC, ten of this method's conduction edges were within about 0.8 eV, as often high as low. MgO's was about 3 eV too low, and that of an oxide of Al and Ti 1.5 eV too high. So a change in the barrier for electrons between insulators was no better than predicting none.", "caveats": ["By our own rule, a cell is partly crystallised if its cations' strongest Bragg peak is over half a perfect crystal's. Glassy ones have 0.15 to 0.4 of it, and some lie between.", "The hybrid's gaps of these glasses can miss those of real films by about 2 eV either way. Silica's is 9.9 eV against a measured 8.9 (Afanas'ev and Stesmans, 2000), and MgO's barriers on GaN are 2.3 eV for holes and 0.1 for electrons, against a measured 1.2 and 2.8 (Supardan and colleagues, 2019)."], "quench_ps": 13.8, "partly_crystallised": false, "density_g_cm3": 6.342, "optical_permittivity_zz": 4.212, "gap_ev": {"r2scan": 3.85, "hse06": 4.855, "dielectric_dependent_pbe0": 5.5, "dielectric_dependent_pbe0_with_vibrations": 5.424}, "cations": {"Hf": {"anions_around": 6.158, "median_bond_angstrom": 2.106}, "Sc": {"anions_around": 5.632, "median_bond_angstrom": 2.108}}, "largest_force_left_ev_angstrom": 0.052, "structure_from_learned_potential": {"lattice_angstrom": [[11.091, 0.0, 0.0], [0.0, 11.091, 0.0], [0.0, 0.0, 11.091]], "sites_fractional": [["Hf", 0.9972, 0.0606, 0.8243], ["Sc", 0.129, 0.794, 0.8444], ["Sc", 0.6651, 0.6004, 0.3753], ["O", 0.389, 0.4633, 0.3075], ["Sc", 0.3361, 0.9987, 0.2941], ["O", 0.7226, 0.158, 0.4347], ["O", 0.5406, 0.3163, 0.4519], ["Hf", 0.045, 0.3024, 0.9856], ["O", 0.7534, 0.9652, 0.6204], ["O", 0.834, 0.6537, 0.3917], ["O", 0.2929, 0.7647, 0.9121], ["Hf", 0.9068, 0.8624, 0.6357], ["O", 0.0263, 0.5195, 0.4881], ["O", 0.2215, 0.6027, 0.1873], ["N", 0.6328, 0.2193, 0.6941], ["Hf", 0.3469, 0.879, 0.5681], ["O", 0.3728, 0.1661, 0.3338], ["Sc", 0.9659, 0.3423, 0.7025], ["Hf", 0.2554, 0.3895, 0.7325], ["Hf", 0.8662, 0.5829, 0.5598], ["Sc", 0.3766, 0.8327, 0.0512], ["Sc", 0.8917, 0.5598, 0.8946], ["O", 0.1573, 0.154, 0.8014], ["O", 0.3207, 0.0198, 0.6853], ["O", 0.023, 0.021, 0.6369], ["O", 0.4914, 0.7916, 0.659], ["O", 0.9652, 0.8603, 0.4589], ["Sc", 0.3621, 0.6521, 0.3106], ["Hf", 0.4829, 0.4599, 0.9112], ["O", 0.2789, 0.733, 0.4542], ["Sc", 0.2437, 0.4166, 0.1727], ["Sc", 0.3629, 0.6613, 0.7624], ["Hf", 0.5759, 0.8316, 0.2522], ["O", 0.429, 0.1148, 0.9032], ["O", 0.2509, 0.5349, 0.6348], ["N", 0.6984, 0.4921, 0.5342], ["Hf", 0.6195, 0.8631, 0.5321], ["Hf", 0.0315, 0.3461, 0.4217], ["O", 0.4272, 0.3269, 0.7958], ["Hf", 0.6534, 0.6621, 0.0378], ["O", 0.8803, 0.3084, 0.5417], ["N", 0.0054, 0.7956, 0.1601], ["Hf", 0.031, 0.968, 0.1198], ["O", 0.9236, 0.0022, 0.261], ["O", 0.6471, 0.4378, 0.8002], ["O", 0.7286, 0.7511, 0.1845], ["O", 0.2236, 0.9878, 0.4699], ["Sc", 0.7472, 0.3344, 0.4129], ["Sc", 0.5575, 0.1319, 0.3676], ["O", 0.4871, 0.5445, 0.676], ["O", 0.8677, 0.3692, 0.9641], ["N", 0.6368, 0.4728, 0.0427], ["O", 0.1573, 0.0026, 0.2399], ["O", 0.7557, 0.7316, 0.6225], ["Sc", 0.4541, 0.1544, 0.7251], ["O", 0.879, 0.497, 0.7263], ["O", 0.5507, 0.8222, 0.0566], ["Sc", 0.8154, 0.4246, 0.1399], ["Hf", 0.5667, 0.389, 0.6241], ["O", 0.5656, 0.2452, 0.201], ["O", 0.5212, 0.6412, 0.8905], ["O", 0.9935, 0.7019, 0.6448], ["O", 0.5311, 0.6269, 0.2095], ["N", 0.3373, 0.2557, 0.6026], ["O", 0.3139, 0.5156, 0.8601], ["O", 0.1373, 0.956, 0.9486], ["O", 0.0933, 0.3876, 0.8373], ["Sc", 0.5317, 0.1169, 0.0761], ["O", 0.2257, 0.7739, 0.686], ["Hf", 0.7273, 0.2756, 0.8564], ["Hf", 0.5323, 0.4239, 0.1896], ["O", 0.7549, 0.6722, 0.8848], ["Hf", 0.0529, 0.0032, 0.3932], ["N", 0.8784, 0.1938, 0.7763], ["Hf", 0.1928, 0.1338, 0.6051], ["O", 0.187, 0.3545, 0.3338], ["O", 0.3812, 0.8204, 0.2366], ["O", 0.3981, 0.4041, 0.0662], ["Sc", 0.353, 0.3155, 0.4224], ["O", 0.0509, 0.6508, 0.9288], ["O", 0.9526, 0.885, 0.8137], ["Sc", 0.15, 0.653, 0.5555], ["O", 0.1163, 0.3146, 0.612], ["O", 0.8749, 0.5803, 0.0874], ["O", 0.9004, 0.3476, 0.2968], ["O", 0.0663, 0.4326, 0.1069], ["Sc", 0.6385, 0.6325, 0.7393], ["O", 0.6939, 0.4499, 0.2793], ["O", 0.5441, 0.0103, 0.2262], ["Hf", 0.2624, 0.0988, 0.9562], ["O", 0.9861, 0.123, 0.005], ["O", 0.6654, 0.1678, 0.9752], ["Hf", 0.0559, 0.6322, 0.1069], ["O", 0.3476, 0.0114, 0.0922], ["O", 0.7095, 0.8846, 0.3739], ["N", 0.4825, 0.9697, 0.4707], ["Sc", 0.7782, 0.146, 0.6074], ["O", 0.0711, 0.1671, 0.45], ["O", 0.21, 0.244, 0.0456], ["Sc", 0.8627, 0.8126, 0.2975], ["O", 0.5427, 0.7276, 0.4146]]}, "structure_after_r2scan": {"lattice_angstrom": [[11.136, -0.171, -0.097], [-0.171, 11.219, 0.033], [-0.097, 0.033, 10.984]], "sites_fractional": [["Hf", 0.999, 0.0642, 0.8183], ["Sc", 0.13, 0.7935, 0.8424], ["Sc", 0.6623, 0.5998, 0.3842], ["O", 0.393, 0.4661, 0.3096], ["Sc", 0.3322, 0.9941, 0.296], ["O", 0.719, 0.1596, 0.4348], ["O", 0.5416, 0.3164, 0.4493], ["Hf", 0.0425, 0.3045, 0.9918], ["O", 0.7508, 0.9637, 0.6213], ["O", 0.8332, 0.6503, 0.393], ["O", 0.2914, 0.7566, 0.9117], ["Hf", 0.9022, 0.8623, 0.6334], ["O", 0.0241, 0.5162, 0.4944], ["O", 0.2296, 0.6049, 0.1847], ["N", 0.6315, 0.2187, 0.6922], ["Hf", 0.3439, 0.8786, 0.567], ["O", 0.3717, 0.1621, 0.3332], ["Sc", 0.9685, 0.3435, 0.7022], ["Hf", 0.2575, 0.389, 0.7297], ["Hf", 0.8694, 0.5836, 0.5639], ["Sc", 0.369, 0.8393, 0.0504], ["Sc", 0.8855, 0.5618, 0.9009], ["O", 0.1661, 0.1437, 0.7981], ["O", 0.3262, 0.0222, 0.6775], ["O", 0.0167, 0.0281, 0.6306], ["O", 0.4863, 0.7924, 0.6563], ["O", 0.9621, 0.8632, 0.4585], ["Sc", 0.3673, 0.6542, 0.3129], ["Hf", 0.4846, 0.4586, 0.911], ["O", 0.2764, 0.7331, 0.4517], ["Sc", 0.246, 0.4209, 0.172], ["Sc", 0.3633, 0.6594, 0.7627], ["Hf", 0.5784, 0.8347, 0.2486], ["O", 0.4173, 0.1221, 0.9098], ["O", 0.247, 0.5371, 0.6367], ["N", 0.6987, 0.4913, 0.5417], ["Hf", 0.6144, 0.8619, 0.5323], ["Hf", 0.0326, 0.3452, 0.4226], ["O", 0.4302, 0.3279, 0.7938], ["Hf", 0.6451, 0.6677, 0.0359], ["O", 0.881, 0.305, 0.5419], ["N", 0.0124, 0.7883, 0.1701], ["Hf", 0.0299, 0.9565, 0.1161], ["O", 0.9216, 0.9947, 0.2523], ["O", 0.6483, 0.4372, 0.801], ["O", 0.73, 0.765, 0.1725], ["O", 0.2185, 0.9848, 0.4687], ["Sc", 0.7461, 0.3357, 0.4159], ["Sc", 0.5555, 0.1319, 0.3647], ["O", 0.4849, 0.54, 0.6741], ["O", 0.8671, 0.3697, 0.9693], ["N", 0.6371, 0.4783, 0.0446], ["O", 0.1552, 0.0015, 0.2362], ["O", 0.755, 0.7298, 0.6211], ["Sc", 0.4509, 0.1558, 0.7315], ["O", 0.8845, 0.4953, 0.7313], ["O", 0.5409, 0.8223, 0.0517], ["Sc", 0.8111, 0.4279, 0.1436], ["Hf", 0.5617, 0.3851, 0.6248], ["O", 0.5645, 0.2494, 0.2011], ["O", 0.5215, 0.6391, 0.8856], ["O", 0.9934, 0.7066, 0.6437], ["O", 0.5343, 0.6296, 0.2057], ["N", 0.3384, 0.258, 0.6001], ["O", 0.3165, 0.5111, 0.8598], ["O", 0.1468, 0.9478, 0.957], ["O", 0.0998, 0.3755, 0.84], ["Sc", 0.5294, 0.1213, 0.0771], ["O", 0.2268, 0.7741, 0.6847], ["Hf", 0.7292, 0.2769, 0.854], ["Hf", 0.5327, 0.4269, 0.192], ["O", 0.7534, 0.6716, 0.8851], ["Hf", 0.0495, 0.0053, 0.3887], ["N", 0.8791, 0.1946, 0.7782], ["Hf", 0.1942, 0.1322, 0.6022], ["O", 0.1879, 0.3608, 0.3367], ["O", 0.3829, 0.8217, 0.2355], ["O", 0.3992, 0.4056, 0.0666], ["Sc", 0.3543, 0.3125, 0.4178], ["O", 0.0478, 0.6534, 0.9282], ["O", 0.9567, 0.8888, 0.8115], ["Sc", 0.1489, 0.6541, 0.555], ["O", 0.1169, 0.3112, 0.6116], ["O", 0.882, 0.5789, 0.093], ["O", 0.8981, 0.349, 0.2975], ["O", 0.0705, 0.4368, 0.1084], ["Sc", 0.6411, 0.6245, 0.7356], ["O", 0.6939, 0.4547, 0.2849], ["O", 0.5569, 0.0122, 0.2216], ["Hf", 0.2539, 0.105, 0.9704], ["O", 0.0015, 0.1202, 0.001], ["O", 0.662, 0.1729, 0.9727], ["Hf", 0.0619, 0.6316, 0.1078], ["O", 0.3507, 0.0169, 0.0995], ["O", 0.7112, 0.8738, 0.3772], ["N", 0.4803, 0.9631, 0.4607], ["Sc", 0.7766, 0.1432, 0.6077], ["O", 0.0744, 0.1687, 0.4418], ["O", 0.2072, 0.2512, 0.0555], ["Sc", 0.8633, 0.8072, 0.2959], ["O", 0.5382, 0.724, 0.4128]]}, "run_times": ["r²SCAN and HSE06 on the channel's crystal in our DFT code (4 atoms): 11 s on 16 vCPUs (Intel Xeon).", "melt, quench and vibrations of the glass with PET-MAD, 6 runs (101 atoms): 1,598 to 2,360 s each on 4 vCPUs (AMD EPYC).", "r²SCAN relaxation of the glass in our DFT code, 6 runs (101 atoms): 128 to 354 s each on 16 vCPUs (AMD EPYC, Intel Xeon).", "levels of the glass in our DFT code, once with HSE06 and twice with dielectric-dependent PBE0, 6 runs (101 atoms): 364 to 923 s each on 16 vCPUs (AMD EPYC, Intel Xeon).", "melt and quench of the insulator on the channel with PET-MAD, 10 runs (283 atoms): 677 to 1,950 s each on 16 vCPUs (AMD EPYC, Intel Xeon).", "r²SCAN relaxation of the stack in our DFT code, 10 runs (373 atoms): 375 to 1,369 s each on 16 vCPUs (AMD EPYC, Intel Xeon)."]}